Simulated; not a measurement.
{"formula": "CaMnTi2N4", "space_group": "Cmcm", "property": "electric field gradients and quadrupole couplings", "method": {"name": "r²SCAN", "program": "dft", "known_error": "In our tests on 74 crystals, none a known magnet or with a U, 83 quadrupole couplings lay typically 10% from the measured ones, but small ones can be far off, and in four salts with nearly degenerate d orbitals Fe's Mössbauer splittings were mostly 1.6 to 3 times too large."}, "notes": ["The gradients are for atoms at rest. Vzz is the tensor's principal value of largest size. A coupling is the size of eQVzz/h, for the isotope's tabulated quadrupole moment Q (Stone, IAEA, INDC(NDS)-0833, 2021). A site's number counts its element's sites in the structure's order.", "The remaining notes are on the crystal's structure and ground state.", "r²SCAN can give a metal moments that are too large, or that the real one lacks, and can choose the wrong order."], "caution": "Some of these results are doubtful; see the notes after them.", "structure": {"cell": {"a": 3.073, "b": 10.545, "c": 10.841}, "sites": [["Ca", "4c", 0, 0.1043, 0.25], ["Mn", "4c", 0, 0.8363, 0.25], ["Ti", "8f", 0, 0.3681, 0.0393], ["N", "4a", 0, 0, 0], ["N", "4c", 0, 0.4331, 0.25], ["N", "8f", 0, 0.263, 0.6067]], "relaxed_in": "r²SCAN", "starting_structure": "a calculated one from the Alexandria database"}, "values": {"sites": {"Ca": {"Vzz_1e21_V_per_m2": -2.39, "asymmetry": 0.99, "isotope": "43Ca", "quadrupole_coupling_size_MHz": 2.36, "highest_NQR_line_MHz": 0.452}, "Mn": {"Vzz_1e21_V_per_m2": 1.59, "asymmetry": 0.73, "Vzz_axis": "at 83° to its shortest bond (to N)", "isotope": "55Mn", "quadrupole_coupling_size_MHz": 12.7, "highest_NQR_line_MHz": 3.52}, "Ti": {"Vzz_1e21_V_per_m2": 1.98, "asymmetry": 0.84, "isotope": "49Ti", "quadrupole_coupling_size_MHz": 11.8, "highest_NQR_line_MHz": 2.34}, "N1": {"Vzz_1e21_V_per_m2": 0.8, "asymmetry": 0.86, "isotope": "14N", "quadrupole_coupling_size_MHz": 0.397, "highest_NQR_line_MHz": 0.383}, "N2": {"Vzz_1e21_V_per_m2": 2.06, "asymmetry": 0.17, "isotope": "14N", "quadrupole_coupling_size_MHz": 1.02, "highest_NQR_line_MHz": 0.806}, "N3": {"Vzz_1e21_V_per_m2": 0.73, "asymmetry": 0.69, "isotope": "14N", "quadrupole_coupling_size_MHz": 0.359, "highest_NQR_line_MHz": 0.331}}}, "ground_state": {"method": "r²SCAN", "program": "dft", "energy_above_hull_meV_per_atom": 107, "magnetic_order": "antiferromagnetic"}, "notes_on_the_results": {"notes": ["By Löwdin's projections, Mn's d orbitals hold 5.54 electrons, and dxy + dx²−y² − (dxz + dyz)/2 − dz² is +0.12, with z along the axis of Vzz. These counts move charge from anions to cations, so they compare only between sites with like neighbours, and to about 0.03 electron. A positive imbalance makes Vzz more positive, but uneven p orbitals, which aren't counted, often outweigh it.", "At Ca, Ti, N1, N2 and N3, a coarser mesh of k-points may change the gradient by up to a quarter, or by 0.04 × 10²¹ V/m² where it is small.", "The gradients are those of the magnetic state, whose order, uneven filling of the orbitals or slight distortion can give a site a gradient or an asymmetry that the structure's symmetry forbids. Where it makes a site's atoms differ, the largest is given. Vzz runs from +1.82 to +1.98 at Ti and from +0.78 to +0.80 at N1. An NQR line leaves out the hyperfine field of that order, which would split it.", "Where the asymmetry is near 1, Vzz's sign and axis say little.", "The remaining notes are on the crystal's structure and ground state.", "Without a U, r²SCAN may turn an insulating nitride with moments into a metal: in our tests HSE06 opened a gap of over 0.3 eV in 12 of 40 such metals."]}, "run_times": {"this_property": ["r²SCAN single point with electric field gradients, 2 runs (32 atoms, spin-polarised): 2.3 min (180 k-points) and 2.5 min (320 k-points) on 16 vCPUs (AMD EPYC).", "r²SCAN single point (32 atoms, 280 k-points, spin-polarised): 3.3 min on 16 vCPUs (AMD EPYC).", "Together these used 2.2 vCPU-hours."]}}